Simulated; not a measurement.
{"series": "Permittivity and gap: rutile TiO₂ with 2 Y for Ti and 1 O vacancy in 8 formula units, in the lowest arrangement found, as a (hkl) film clamped to the lattice of RuO₂", "what_changes": "the film's plane", "about": "These values are gathered from the members' own records, and the series may have further members that aren't given here. A pair of members is compared in the methods that have both. The methods disagree on it if two put it in opposite orders, each by more than any stated margin, and it's otherwise too close to tell if one is within that margin. Signs are counted likewise. A percentage is null where the mean size is within the margin. Agreement between methods doesn't show that they're right.", "quantities": [{"quantity": "1000 over the static permittivity normal to the film", "methods_and_checks": ["DFT in VASP at 0 K, in small ordered cells, from structures that the learned potential PET-MAD proposed. Each functional has its own relaxations. A ferroelectric cell's permittivity is that of one frozen domain. So a dopant or strain that makes it more polar can lower it here, and yet raise it at room temperature, by bringing the Curie point nearer. No such permittivity has a check against measurements. Of the checks against measurements that bear on such cells, r²SCAN+rVV10 passed 1 and missed 4, as the members' records say. It missed the check of changes with doping and alloying. A doped cell is one arrangement in one shape of cell, either of which can decide the sign of a change. Undoped rutile TiO₂ is much too soft here. Its permittivity in r²SCAN+rVV10 is about 270 along a and 440 along c, against a measured 90 and 167 at room temperature, and 115 and 251 at 4 K (Samara and Peercy). So it probably turns polar too readily with strain or dopants. In PBEsol even the stress-free crystal distorts, by its vibration at (½, ½, ¼), which the real one doesn't."], "members": [{"member": "(101)", "note": "As the cell repeats, its added Y atoms form endless sheets of sites under 4.7 Å apart. By formal charges, its ions' shifts give a polarisation in µC/cm² of 30.3 in r²SCAN+rVV10, 30.9 in PBEsol and 30.8 in the LDA. Since the film keeps the shear of its dopants' order, lengths in its plane differ by up to 4.5% in r²SCAN+rVV10 from those of an unsheared film on that electrode, whose permittivity could differ by tens of percent. Its own record lists a doubt.", "r²SCAN+rVV10": 22.2, "PBEsol": 20.4, "LDA": 22.7}, {"member": "(110)", "note": "As the cell repeats, its added Y atoms form endless sheets of sites under 4.7 Å apart. By formal charges, its ions' shifts give a polarisation in µC/cm² of 1.5 in r²SCAN+rVV10, 2.1 in PBEsol and 1.7 in the LDA. Since the film keeps the shear of its dopants' order, lengths in its plane differ by up to 5.3% in r²SCAN+rVV10 from those of an unsheared film on that electrode, whose permittivity could differ by tens of percent. Its own record lists a doubt.", "r²SCAN+rVV10": 73.5, "PBEsol": 78.2, "LDA": 69.0}], "agreement": {"margin": 0.6, "all methods": {"on_each_member's_sign": {"agree": 2, "disagree": 0}, "on_each_pair's_order": {"agree": 1, "disagree": 0}}, "PBEsol against r²SCAN+rVV10": {"on_each_member's_sign": {"agree": 2, "disagree": 0}, "on_each_pair's_order": {"agree": 1, "disagree": 0}, "mean_difference": 1.45, "mean_absolute_difference_as_percent_of_the_mean_size": 6.8, "mean_absolute_difference_in_changes_between_members_as_percent_of_their_mean_size": 12.7}, "LDA against r²SCAN+rVV10": {"on_each_member's_sign": {"agree": 2, "disagree": 0}, "on_each_pair's_order": {"agree": 1, "disagree": 0}, "mean_difference": -2.0, "mean_absolute_difference_as_percent_of_the_mean_size": 5.2, "mean_absolute_difference_in_changes_between_members_as_percent_of_their_mean_size": 9.7}}}, {"quantity": "1000 over the mean static permittivity", "methods_and_checks": ["DFT in VASP at 0 K, in small ordered cells, from structures that the learned potential PET-MAD proposed. Each functional has its own relaxations. A ferroelectric cell's permittivity is that of one frozen domain. So a dopant or strain that makes it more polar can lower it here, and yet raise it at room temperature, by bringing the Curie point nearer. No such permittivity has a check against measurements. Of the checks against measurements that bear on such cells, r²SCAN+rVV10 passed 1 and missed 4, as the members' records say. It missed the check of changes with doping and alloying. A doped cell is one arrangement in one shape of cell, either of which can decide the sign of a change. Undoped rutile TiO₂ is much too soft here. Its permittivity in r²SCAN+rVV10 is about 270 along a and 440 along c, against a measured 90 and 167 at room temperature, and 115 and 251 at 4 K (Samara and Peercy). So it probably turns polar too readily with strain or dopants. In PBEsol even the stress-free crystal distorts, by its vibration at (½, ½, ¼), which the real one doesn't."], "members": [{"member": "(101)", "note": "As the cell repeats, its added Y atoms form endless sheets of sites under 4.7 Å apart. By formal charges, its ions' shifts give a polarisation in µC/cm² of 30.3 in r²SCAN+rVV10, 30.9 in PBEsol and 30.8 in the LDA. Since the film keeps the shear of its dopants' order, lengths in its plane differ by up to 4.5% in r²SCAN+rVV10 from those of an unsheared film on that electrode, whose permittivity could differ by tens of percent. Its own record lists a doubt.", "r²SCAN+rVV10": 25.6, "PBEsol": 24.4, "LDA": 26.6}, {"member": "(110)", "note": "As the cell repeats, its added Y atoms form endless sheets of sites under 4.7 Å apart. By formal charges, its ions' shifts give a polarisation in µC/cm² of 1.5 in r²SCAN+rVV10, 2.1 in PBEsol and 1.7 in the LDA. Since the film keeps the shear of its dopants' order, lengths in its plane differ by up to 5.3% in r²SCAN+rVV10 from those of an unsheared film on that electrode, whose permittivity could differ by tens of percent. Its own record lists a doubt.", "r²SCAN+rVV10": 29.4, "PBEsol": 30.8, "LDA": 30.2}], "agreement": {"margin": 0.4, "all methods": {"on_each_member's_sign": {"agree": 2, "disagree": 0}, "on_each_pair's_order": {"agree": 1, "disagree": 0}}, "PBEsol against r²SCAN+rVV10": {"on_each_member's_sign": {"agree": 2, "disagree": 0}, "on_each_pair's_order": {"agree": 1, "disagree": 0}, "mean_difference": 0.1, "mean_absolute_difference_as_percent_of_the_mean_size": 4.7, "mean_absolute_difference_in_changes_between_members_as_percent_of_their_mean_size": 68.4}, "LDA against r²SCAN+rVV10": {"on_each_member's_sign": {"agree": 2, "disagree": 0}, "on_each_pair's_order": {"agree": 1, "disagree": 0}, "mean_difference": 0.9, "mean_absolute_difference_as_percent_of_the_mean_size": 3.3, "mean_absolute_difference_in_changes_between_members_as_percent_of_their_mean_size": 5.3}}}, {"quantity": "the permittivity between fields of ±1 MV/cm normal to the film", "methods_and_checks": ["DFT in VASP at 0 K, in small ordered cells, from structures that the learned potential PET-MAD proposed. Each functional has its own relaxations. Of the checks against measurements that bear on such cells, r²SCAN+rVV10 passed none and missed 1, as the members' records say. A doped cell is one arrangement in one shape of cell, either of which can decide the sign of a change."], "members": [{"member": "(101)", "note": "As the cell repeats, its added Y atoms form endless sheets of sites under 4.7 Å apart. Since the film keeps the shear of its dopants' order, lengths in its plane differ by up to 4.5% in r²SCAN+rVV10 from those of an unsheared film on that electrode, whose permittivity could differ by tens of percent. Its own record lists a doubt.", "r²SCAN+rVV10": 45.1, "PBEsol": 48.9, "LDA": 44.1}, {"member": "(110)", "note": "As the cell repeats, its added Y atoms form endless sheets of sites under 4.7 Å apart. Since the film keeps the shear of its dopants' order, lengths in its plane differ by up to 5.3% in r²SCAN+rVV10 from those of an unsheared film on that electrode, whose permittivity could differ by tens of percent. Its own record lists a doubt.", "r²SCAN+rVV10": 13.6, "PBEsol": 12.8, "LDA": 14.5}], "agreement": {"margin": 1.3, "all methods": {"on_each_member's_sign": {"agree": 2, "disagree": 0}, "on_each_pair's_order": {"agree": 1, "disagree": 0}}, "PBEsol against r²SCAN+rVV10": {"on_each_member's_sign": {"agree": 2, "disagree": 0}, "on_each_pair's_order": {"agree": 1, "disagree": 0}, "mean_difference": 1.5, "mean_absolute_difference_as_percent_of_the_mean_size": 7.8, "mean_absolute_difference_in_changes_between_members_as_percent_of_their_mean_size": 14.6}, "LDA against r²SCAN+rVV10": {"on_each_member's_sign": {"agree": 2, "disagree": 0}, "on_each_pair's_order": {"agree": 1, "disagree": 0}, "mean_difference": -0.05, "mean_absolute_difference_as_percent_of_the_mean_size": 3.2, "mean_absolute_difference_in_changes_between_members_as_percent_of_their_mean_size": 6.0}}}, {"quantity": "the gap, in eV", "methods_and_checks": ["DFT in VASP at 0 K, in small ordered cells, from structures that the learned potential PET-MAD proposed. Each functional has its own relaxations, but for the hybrids and any G₀W₀, which are on the r²SCAN+rVV10 structures. Of the checks against measurements that bear on such cells, HSE06 passed 1 and missed none, as the members' records say. A doped cell is one arrangement in one shape of cell, either of which can decide the sign of a change."], "members": [{"member": "(101)", "note": "As the cell repeats, its added Y atoms form endless sheets of sites under 4.7 Å apart. Since the film keeps the shear of its dopants' order, lengths in its plane differ by up to 4.5% in r²SCAN+rVV10 from those of an unsheared film on that electrode, whose permittivity could differ by tens of percent. Its own record lists a doubt.", "r²SCAN+rVV10": 3.0, "PBEsol": 2.62, "LDA": 2.58, "HSE06": 4.21, "dielectric-dependent hybrid": 4.22}, {"member": "(110)", "note": "As the cell repeats, its added Y atoms form endless sheets of sites under 4.7 Å apart. Since the film keeps the shear of its dopants' order, lengths in its plane differ by up to 5.3% in r²SCAN+rVV10 from those of an unsheared film on that electrode, whose permittivity could differ by tens of percent. Its own record lists a doubt.", "r²SCAN+rVV10": 3.17, "PBEsol": 2.8, "LDA": 2.7, "HSE06": 4.42, "dielectric-dependent hybrid": 4.48}], "agreement": {"margin": 0.02, "all methods": {"on_each_member's_sign": {"agree": 2, "disagree": 0}, "on_each_pair's_order": {"agree": 1, "disagree": 0}}, "PBEsol against r²SCAN+rVV10": {"on_each_member's_sign": {"agree": 2, "disagree": 0}, "on_each_pair's_order": {"agree": 1, "disagree": 0}, "mean_difference": -0.375, "mean_absolute_difference_as_percent_of_the_mean_size": 12.2, "mean_absolute_difference_in_changes_between_members_as_percent_of_their_mean_size": 5.9}, "LDA against r²SCAN+rVV10": {"on_each_member's_sign": {"agree": 2, "disagree": 0}, "on_each_pair's_order": {"agree": 1, "disagree": 0}, "mean_difference": -0.445, "mean_absolute_difference_as_percent_of_the_mean_size": 14.4, "mean_absolute_difference_in_changes_between_members_as_percent_of_their_mean_size": 29.4}, "HSE06 against r²SCAN+rVV10": {"on_each_member's_sign": {"agree": 2, "disagree": 0}, "on_each_pair's_order": {"agree": 1, "disagree": 0}, "mean_difference": 1.23, "mean_absolute_difference_as_percent_of_the_mean_size": 39.9, "mean_absolute_difference_in_changes_between_members_as_percent_of_their_mean_size": 23.5}, "dielectric-dependent hybrid against r²SCAN+rVV10": {"on_each_member's_sign": {"agree": 2, "disagree": 0}, "on_each_pair's_order": {"agree": 1, "disagree": 0}, "mean_difference": 1.27, "mean_absolute_difference_as_percent_of_the_mean_size": 41.0, "mean_absolute_difference_in_changes_between_members_as_percent_of_their_mean_size": 52.9}}}]}